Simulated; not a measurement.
{"material": "P-3m1 Zr₅Te₆(10-10) on R-3m Pt₃Te₄(0001)", "family": "joints between two conductors", "design": {"substrate": "Pt3Te4", "film": "Zr5Te6", "fit": 1}, "method": "One abrupt interface between two stoichiometric slabs in vacuum, at 0 K, with the film strained to the substrate. Indices are on the axes of each space group's standard setting. Each crystal was relaxed beforehand in r²SCAN+rVV10 in VASP. The learned potential PET-MAD ranked its faces and endings, and with D3 chose the arrangement, and but for magnetic metals and some other magnets set the film's thinning and inner displacements and each slab's far face, which DFT holds as they are. r²SCAN+rVV10 in our DFT code (PAW, 480 eV, dipole correction) relaxed up to 6 Å on each side of the interface, and the same atoms of each slab alone, for up to three pairs of endings. The values are those of the pair with the highest work of separation less the cost of its two cuts, which is the potential's less what the bare slabs gain in DFT.", "check_against_measurements": {"summary": "The works were compared with published values for 30 pairs. The 6 pairs of solid elements, whose values rest on estimated surface energies, were 0.27 J/m² off (root mean square), but the 24 of a metal on a carbide, nitride or boride, mostly measured as liquid drops and then raised by 28% (the median by which the solid metals' calculated surface energies exceed their liquids' measured surface tensions), were 1.3 J/m² too high on average, and their differences hardly beat predicting none (1.15 against 1.26 J/m²). The work functions of 41 faces, nearly all of elements, were 0.31 eV off, and 0.11 eV too low on average. Works between other compounds, and the distance, are unchecked. About a fifth of the library was added after this comparison: most of its magnets, ordered alloys and semimetals, every crystal of over 24 atoms, and those with Pr, Nd or a noble gas.", "properties": {"work of separation": {"bar": "missed, with an error in a change of 1.18 J/m², against a bar of 0.45 and 1.44 for predicting no change", "least_change_taken_as_resolved": "1.45 J/m²"}, "contact potential": {"bar": "missed, with an error in a change of 0.41 eV, against a bar of 0.30 and 0.82 for predicting no change", "least_change_taken_as_resolved": "0.45 eV"}}}, "warnings": ["Only those faces of Zr₅Te₆ that have small cells were tried, so it may have one of lower energy.", "Nothing tests how far the two crystals would react in time, or whether this interface could be grown. Other faces, endings or oxygen contents can give very different values."], "substrate": {"formula": "Pt3Te4", "space_group": "R-3m", "lattice_lengths_A": [3.997, 3.997, 36.232], "face": "(0001)", "cells_in_the_ending": 1, "outer_planes_before_relaxing": "Te, Pt at 1.2 Å, Pt at 2.7 Å", "on_the_relaxed_bare_face": "each element's outermost atom lies at a depth of 0.0 Å for Te and 1.2 Å for Pt", "bare_work_function_eV": 4.77}, "film": {"formula": "Zr5Te6", "space_group": "P-3m1", "lattice_lengths_A": [11.77, 11.77, 7.124], "face": "(10-10)", "cells_in_the_ending": 1, "outer_planes_before_relaxing": "Te₃, Zr₂ at 0.9 Å, Zr at 1.2 Å, Zr₂ at 1.5 Å", "on_the_relaxed_bare_face": "each element's outermost atom lies at a depth of 0.0 Å for Te and 1.4 Å for Zr", "note": "The lattice lengths are the unstrained crystal's, and the bare levels the strained film's.", "bare_work_function_eV": 4.25}, "fit": "1 cell of Zr₅Te₆(10-10) on 6 of Pt₃Te₄(0001), with [0001] along [10-10], in 83.0 Å² and 108 atoms; the film is strained by +1.9% and −2.8% in the plane and +1.1% along its normal", "values": {"work_of_separation_J_per_m2": 0.61, "shortest_distance_across_A": 2.83, "contact_potential_eV": -0.52}, "standard_errors": {"work_of_separation_J_per_m2": 0.02, "contact_potential_eV": 0.03, "shortest_distance_across_A": 0.06}, "definitions": {"work_of_separation_J_per_m2": "The energy to part the interface into two relaxed slabs, with the film still strained.", "shortest_distance_across_A": "The shortest distance between an atom of the substrate and one of the film.", "contact_potential_eV": "The film's work function less the substrate's, on the bare faces that join.", "standard_errors": "Rough allowances for tied endings, a field in a slab, charge in r²SCAN's bands or a semimetal's gap on the k-mesh. They aren't statistical, and leave out the method's own error."}, "search": ["the learned potential PET-MAD, with D3's dispersion, relaxed 96 placings of 6 pairs of endings, and has a work of separation of 0.56 J/m² for this one", "Pt₃Te₄ ends, before relaxing and in one cell of its face, in Te, Pt at 1.2 Å, Pt at 2.7 Å", "Zr₅Te₆ ends, before relaxing and in one cell of its face, in Te₃, Zr₂ at 0.9 Å, Zr at 1.2 Å, Zr₂ at 1.5 Å"], "other_endings": ["in the same DFT with Zr₅Te₆ ending in another arrangement of the same planes, which ranks 0.02 J/m² behind: contact potential −0.53 eV and work of separation 0.60 J/m², with a bare work function of 4.24 eV for Zr₅Te₆ and Zr–Te nearest across (its joined cell's furthest atom, of Zr, moved 0.73 Å)", "in the same DFT with Zr₅Te₆ ending in Te₃, Zr₅ at 1.2 Å, Te₃ at 2.3 Å, which ranks 0.06 J/m² behind: contact potential −0.45 eV and work of separation 0.56 J/m², with a bare work function of 4.32 eV for Zr₅Te₆ and Zr–Te nearest across (its joined cell's furthest atom, of Zr, moved 1.37 Å; less sure, for a rearranged joined cell)", "another pair of endings ties with the first, in this ranking or in the potential's alone, so its values could have come first"], "bonding": "shortest distance across 2.83 Å (Zr–Te, the film's atom first); contacts within 1.17 times their covalent radii and 0.7 Å of both atoms' shortest: Zr–Te 7.2 per nm² at 2.83–3.12 Å, Zr–Pt 2.4 per nm² at 3.10 Å", "structure": {"cell_A": [[0.0, 6.923, 0.0], [-11.991, 0.0, 0.0], [0.0, 0.0, 44.8]], "symbols": "Te Pt Te Te Pt Pt Te Te Pt Te Te Pt Pt Te Te Pt Te Te Pt Pt Te Te Pt Te Te Pt Pt Te Te Pt Te Te Pt Pt Te Te Pt Te Te Pt Pt Te Te Te Te Zr Zr Zr Zr Zr Te Te Te Te Te Te Zr Zr Zr Zr Zr Te Te Te Te Te Te Zr Zr Zr Zr Zr Te Te Te Te Te Te Zr Zr Zr Zr Zr Te Te Te Te Te Te Zr Zr Zr Zr Zr Te Te Te Te Te Te Zr Zr Zr Zr Zr Te Te Te", "substrate_atoms": 42, "positions_from_the_learned_potential_A": [[-8.01, 2.3, 6.86], [-6.01, 1.15, 8.26], [-6.01, 3.46, 9.65], [-8.0, 2.3, 12.41], [-6.01, 1.11, 13.62], [-8.0, 0.01, 15.19], [-7.98, 2.45, 16.27], [-10.0, 5.76, 6.86], [-8.01, 4.61, 8.26], [-8.01, 6.92, 9.65], [-9.99, 5.79, 12.38], [-7.99, 4.66, 13.59], [-9.99, 3.44, 14.97], [-9.99, 5.57, 16.4], [-4.01, 2.3, 6.86], [-2.01, 1.15, 8.26], [-2.01, 3.46, 9.65], [-4.0, 2.23, 12.37], [-1.99, 1.11, 13.62], [-4.0, 6.9, 15.03], [-3.99, 2.31, 16.18], [-6.01, 5.76, 6.86], [-4.01, 4.61, 8.26], [-4.01, 6.92, 9.65], [-6.0, 5.76, 12.33], [-4.0, 4.6, 13.52], [-5.98, 3.44, 14.96], [-5.97, 5.66, 16.3], [-0.01, 2.3, 6.86], [-10.0, 1.15, 8.26], [-10.0, 3.46, 9.65], [-11.98, 2.3, 12.41], [-9.99, 1.12, 13.66], [-11.98, 0.01, 15.19], [-0.01, 2.45, 16.27], [-2.01, 5.76, 6.86], [-0.01, 4.61, 8.26], [-0.01, 6.92, 9.65], [-1.99, 5.76, 12.33], [-11.99, 4.66, 13.59], [-2.01, 3.45, 14.96], [-2.01, 5.66, 16.3], [-3.97, 5.02, 37.89], [-7.96, 4.9, 37.94], [-11.98, 4.9, 37.94], [-6.18, 6.56, 36.55], [-1.77, 6.55, 36.55], [-9.98, 6.44, 36.37], [-5.9, 3.41, 36.31], [-2.06, 3.42, 36.29], [-11.85, 1.62, 35.68], [-8.1, 1.62, 35.69], [-3.97, 1.38, 35.62], [-9.97, 4.54, 34.38], [-2.12, 5.21, 34.14], [-5.84, 5.19, 34.16], [-3.98, 3.15, 33.14], [-7.59, 3.16, 33.22], [-0.35, 3.19, 33.21], [-8.31, 6.68, 33.37], [-11.64, 6.69, 33.37], [-5.91, 1.14, 32.14], [-2.03, 1.2, 32.11], [-9.96, 1.75, 31.99], [-3.98, 5.19, 31.01], [-8.01, 4.88, 30.9], [-11.92, 4.91, 30.88], [-2.15, 3.21, 30.13], [-5.79, 3.16, 30.16], [-9.93, 6.73, 29.75], [-1.81, 6.65, 29.45], [-6.15, 6.65, 29.46], [-11.87, 1.76, 28.68], [-8.03, 1.76, 28.67], [-3.97, 1.49, 28.6], [-9.99, 4.86, 27.53], [-2.09, 4.59, 27.44], [-5.93, 4.61, 27.45], [-0.16, 6.63, 26.67], [-7.82, 6.63, 26.66], [-4.01, 6.55, 26.36], [-11.81, 3.15, 26.0], [-8.17, 3.19, 25.96], [-5.95, 1.47, 25.22], [-2.03, 1.45, 25.24], [-9.98, 1.18, 25.1], [-4.0, 4.6, 24.14], [-8.06, 5.22, 23.99], [-11.93, 5.15, 24.0], [-9.98, 3.17, 22.93], [-1.58, 3.14, 22.95], [-6.43, 3.17, 22.96], [-2.33, 6.61, 22.86], [-5.66, 6.61, 22.85], [-11.89, 1.22, 21.78], [-8.07, 1.23, 21.77], [-4.0, 1.83, 21.82], [-9.98, 4.94, 20.4], [-1.91, 4.78, 20.52], [-6.07, 4.79, 20.51], [-8.1, 2.93, 19.45], [-11.88, 2.93, 19.46], [-3.99, 6.65, 19.98], [-7.86, 6.14, 18.48], [-0.13, 6.15, 18.49], [-5.89, 1.35, 18.67], [-2.1, 1.36, 18.67], [-9.99, 1.11, 18.56]], "relaxed_positions_A": [[-8.01, 2.3, 6.86], [-6.01, 1.15, 8.26], [-6.01, 3.46, 9.65], [-8.03, 2.21, 12.4], [-6.01, 1.02, 13.58], [-7.98, -0.09, 15.23], [-7.98, 2.37, 16.24], [-10.0, 5.76, 6.86], [-8.01, 4.61, 8.26], [-8.01, 6.92, 9.65], [-10.0, 5.7, 12.38], [-8.0, 4.56, 13.57], [-10.0, 3.38, 14.97], [-9.99, 5.52, 16.44], [-4.01, 2.3, 6.86], [-2.01, 1.15, 8.26], [-2.01, 3.46, 9.65], [-4.0, 2.14, 12.31], [-1.99, 1.02, 13.58], [-4.0, 6.77, 14.97], [-4.0, 2.17, 16.08], [-6.01, 5.76, 6.86], [-4.01, 4.61, 8.26], [-4.01, 6.92, 9.65], [-6.02, 5.67, 12.31], [-4.0, 4.48, 13.45], [-5.99, 3.36, 14.91], [-5.92, 5.54, 16.3], [-0.01, 2.3, 6.86], [-10.0, 1.15, 8.26], [-10.0, 3.46, 9.65], [-11.96, 2.21, 12.4], [-10.0, 1.01, 13.68], [-12.01, -0.09, 15.23], [-0.02, 2.38, 16.24], [-2.01, 5.76, 6.86], [-0.01, 4.61, 8.26], [-0.01, 6.92, 9.65], [-1.99, 5.67, 12.31], [-11.99, 4.56, 13.57], [-2.01, 3.36, 14.91], [-2.08, 5.54, 16.3], [-3.98, 5.17, 37.92], [-7.97, 5.06, 37.97], [-11.99, 5.05, 37.97], [-6.19, 6.72, 36.59], [-1.78, 6.71, 36.58], [-9.98, 6.59, 36.4], [-5.9, 3.56, 36.35], [-2.07, 3.58, 36.32], [-11.86, 1.78, 35.71], [-8.11, 1.78, 35.72], [-3.98, 1.54, 35.65], [-9.98, 4.69, 34.41], [-2.13, 5.36, 34.17], [-5.85, 5.35, 34.19], [-3.99, 3.31, 33.17], [-7.6, 3.32, 33.25], [-0.35, 3.35, 33.24], [-8.32, 6.84, 33.4], [-11.64, 6.85, 33.4], [-5.91, 1.3, 32.17], [-2.04, 1.36, 32.14], [-9.97, 1.91, 32.02], [-3.99, 5.34, 31.04], [-8.02, 5.04, 30.94], [-11.93, 5.07, 30.91], [-2.16, 3.36, 30.16], [-5.8, 3.32, 30.19], [-9.94, 6.88, 29.79], [-1.82, 6.8, 29.48], [-6.16, 6.81, 29.5], [-11.88, 1.92, 28.72], [-8.04, 1.92, 28.7], [-3.98, 1.65, 28.63], [-10.0, 5.02, 27.56], [-2.1, 4.74, 27.47], [-5.94, 4.76, 27.48], [-0.17, 6.79, 26.7], [-7.83, 6.79, 26.69], [-4.02, 6.71, 26.39], [-11.82, 3.31, 26.03], [-8.18, 3.35, 25.99], [-5.95, 1.63, 25.26], [-2.04, 1.61, 25.27], [-9.99, 1.33, 25.13], [-4.01, 4.76, 24.17], [-8.07, 5.37, 24.02], [-11.93, 5.31, 24.03], [-9.98, 3.31, 23.1], [-1.59, 3.29, 22.98], [-6.43, 3.32, 22.98], [-2.33, 6.75, 22.88], [-5.67, 6.76, 22.87], [-11.9, 1.41, 21.79], [-8.08, 1.41, 21.77], [-4.0, 1.95, 21.89], [-9.99, 4.94, 20.41], [-1.87, 4.94, 20.52], [-6.13, 4.94, 20.51], [-8.07, 3.03, 19.27], [-11.91, 3.03, 19.29], [-4.0, 6.72, 20.05], [-7.76, 6.38, 18.29], [-0.24, 6.37, 18.29], [-5.79, 1.5, 18.69], [-2.2, 1.5, 18.69], [-9.99, 1.12, 18.74]], "largest_force_eV_per_A": 0.045}, "run_times": ["structure search with the learned potential PET-MAD and D3 (108 atoms): 232 s on 16 vCPUs (AMD EPYC).", "r²SCAN+rVV10 relaxation of a slab in our DFT code, 7 runs (42 to 108 atoms): 65 to 495 s each on 16 vCPUs (AMD EPYC, Intel Xeon).", "r²SCAN+rVV10 single point of a slab in our DFT code, 7 runs (42 to 108 atoms): 103 to 523 s each on 16 vCPUs (AMD EPYC, Intel Xeon)."]}